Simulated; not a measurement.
{"formula": "Mn2AsO6", "space_group": "P321", "property": "lattice thermal conductivity", "of": {"temperature_K": 300}, "method": {"name": "harmonic phonons by finite displacements in r²SCAN+U", "program": "Our DFT code for the forces and phonopy 4.13 for the interpolation, with our own scripts for the force constants and sums", "known_error": "In our tests of r²SCAN, 11 of 136 crystals with a measured structure had an imaginary mode, and in 7 crystals whose lowest mode was at 20i to 73i cm⁻¹, VASP's lay within 9 cm⁻¹ of it."}, "notes": ["The electrons are smeared by 0.15 eV, which weakens any anomaly that comes from the Fermi surface.", "r²SCAN can invent an imaginary mode in a magnetic metal: in our test it gave a stable ferromagnet (hcp Co) a large one, in two programs.", "The k-points can move a metal's low modes far: in our tests a denser mesh raised one by half in one metal, and made a large imaginary one real in another.", "The remaining notes are on the crystal's structure and ground state.", "r²SCAN+U can choose the wrong magnetic order, or give one to a crystal that really has none."], "caution": "The crystal's structure or ground state is in some doubt; see the notes after the results.", "structure": {"cell": {"a": 8.222, "c": 4.443}, "sites": [["Mn", "3e", 0.3555, 0, 0], ["Mn", "3f", 0.687, 0, 0.5], ["As", "1a", 0, 0, 0], ["As", "2d", "1/3", "2/3", 0.486], ["O", "6g", 0.098, 0.2147, 0.2261], ["O", "6g", 0.1187, 0.5799, 0.2582], ["O", "6g", 0.2255, 0.7718, 0.7078]], "relaxed_in": "r²SCAN+U (U = 1.7 eV on Mn)", "starting_structure": "a calculated one from the Alexandria database"}, "values": {"conductivity_W_per_m_K": null}, "ground_state": {"method": "r²SCAN+U", "program": "our DFT code", "energy_above_hull_meV_per_atom": 16, "magnetic_order": "ferromagnetic", "kind_of_order_is_decided_in_this_method": false}, "notes_on_the_results": {"notes": ["No conductivity was calculated, since the Boltzmann equation needs every phonon to be real.", "There are imaginary modes at 1 of the 4 wavevectors that were calculated. The lowest calculated mode is 36i cm⁻¹ at M. It has 41% of its kinetic energy on O, 31% on As and 28% on Mn, and moves the atoms mostly along c. So the crystal, as calculated, would distort at 0 K, unless zero-point motion prevents it. Heat can make such a structure stable, which harmonic phonons can't show. The interpolation between the waves goes down to 48i cm⁻¹, which may be its own error.", "The remaining notes are on the crystal's structure and ground state.", "The search of magnetic orders also led to another form, with space group C2 and 9.61 Å³ per atom, which is 3 meV per atom lower.", "The magnetic order is undecided, since the lowest states are too close to rank with confidence.", "The crystal comes out as a metal with its U, which suits insulators: a U favours moments, and an order of charges or orbitals that would open a gap can be missed."]}, "run_times": {"this_property": ["Our DFT code, r²SCAN+U single point, 144 runs (spin-polarised): from 68 s (27 atoms, 216 k-points) to 22 min (54 atoms, 288 k-points) on 16 vCPUs (Intel Xeon), summing to 14 h.", "Our DFT code, r²SCAN+U single point, 27 runs (54 atoms, 288 k-points, spin-polarised): 7.1 to 14 min each on 32 vCPUs (Intel Xeon), summing to 4.4 h.", "phonopy, phonon spectrum and thermal properties from given force constants (27 atoms): 3 s on 4 vCPUs (AMD EPYC).", "phonopy, phonon density of states from given force constants (27 atoms): 2 s on 4 vCPUs (AMD EPYC).", "Together these used 358 vCPU-hours."]}}